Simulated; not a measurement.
{"material": "amorphous SiO₂/largely crystalline HfO₂ with an oxide layer of 50% Cs and 50% Gd", "family": "dipole layers between amorphous silica and largely crystalline hafnia", "design": {"dopant": "Gd", "codopant": "Cs", "share": 50}, "added_cations_1e14_per_cm2": {"Cs": 3.63, "Gd": 3.63}, "method": "Learned potentials made this structure. NEP89 quenched the two films, and PET-MAD relaxed them, and then, with every mass set to 25 u, melted the middle of the stack at 5000 K, held it at 3200 K for 4.5 ps, cooled it to 1400 K in 9 ps and then to 100 K, and relaxed it. r²SCAN in VASP at 420 eV (PAW, Γ point, dipole correction) then relaxed it for up to 12 steps, towards 0.12 eV/Å. Atoms tagged 0 stayed where the potentials put them, and those tagged 2 moved as one body. A threshold shift is the vacuum step of a blank, which is the same stack with a layer of HfO₂, less this stack's. The learned potential is poor for open 4f shells, so it melted Y in place of Gd, and only the DFT relaxation tells the two apart. There Gd is trivalent, with its 4f electrons held in the core, so their levels are left out of the gap. Our DFT code has no PAW file of Eu, Gd or Yb with 4f in the core, so VASP calculated these cells. The undoped ones are our DFT code's.", "check_against_measurements": "This method missed its check: for six elements, differences between mean shifts were 0.32 V off, where 0.25 was allowed and predicting no change gives 0.44. That supports a large change's direction, and not its size. The other quantities are unchecked. No measured shift was compared for Cs. Measured with Gd alone, in other stacks: about −0.35 V from a cap of unknown dose, though +0.11 V without the gate's silicon overlayer (Caraveo-Frescas et al., Applied Physics Letters, 2012).", "limits": "There is no silicon channel, gate metal or fixed charge, and the layer was put at the interface by hand. The potentials have no explicit long-range electrostatics. PET-MAD's energies favour large dipoles more than r²SCAN's do, so it probably exaggerates differences between layers. The slab's free faces can set its gap. The melt's height is fixed by an assumed volume for each oxide, which the added thickness mostly repeats.", "note": "This is one small glass. Its step scatters from glass to glass by 0.6 to 1.2 V, depending on the layer, so only the mean of many is a prediction. A state's shares are of its weight inside VASP's PAW spheres, and another division would give other shares.", "zero_of_the_shifts": "The blank only adds HfO₂ to HfO₂, which should shift nothing, yet its vacuum step lies 0.26 ± 0.05 V from that of the stack with no layer, for an unknown cause. So the zero of these shifts is unsure by about that much, and those from the blank were mostly more negative than the measured ones.", "threshold_shift_of_all_cells_V": {"mean": -1.103, "standard_error": 0.09, "cells": 126, "mean_from_the_stack_with_no_layer": -0.842}, "r2SCAN": {"vacuum_step_hafnia_less_silica_eV": -0.134, "slab_gap_eV": 3.962, "highest_filled_state_shares": {"O": 0.9, "Si": 0.0, "Hf": 0.06, "Gd": 0.04, "Cs": 0.0}, "lowest_empty_state_shares": {"O": 0.47, "Si": 0.28, "Hf": 0.07, "Gd": 0.09, "Cs": 0.09}, "threshold_shift_V": -0.413, "largest_force_left_eV_per_angstrom": 0.114, "dopants": {"Cs": {"effective_coordination_number": 6.73, "oxygen_bond_angstrom": 3.217, "share_of_its_oxygens_on_Si": 0.55, "share_of_its_oxygens_on_Hf": 0.45}, "Gd": {"effective_coordination_number": 5.31, "oxygen_bond_angstrom": 2.263, "share_of_its_oxygens_on_Si": 0.26, "share_of_its_oxygens_on_Hf": 0.74}}, "Si_O_Si_bridges": 45, "oxygens_on_one_Si": 6, "O_O_bonds": 0}, "structure_from_the_learned_potentials": {"cell_angstrom": [10.5, 10.5, 30.0], "elements": "O O Si Si O O O O O Si O O O Si Si Si O O Si O Si O O Si O Si O Si O O O O O O O Si Si O Si O Si Si Si O O O Si Si O Si O O O O Si O O Si O O O O O O Si O O O O O Si O Hf O O O O Hf Hf Hf O O O O O Hf O Hf O Hf O O O O Hf Hf O O Hf O O O Hf Hf Hf O O O O Hf O O Hf O O Hf Hf O O O O O O O O Hf O Hf O O O O Hf O O O Hf Hf O Hf O O Hf O O Gd O Cs O Cs Gd Gd O O Cs O O O Cs Gd", "tags": "0101110001010011111010110011101101100000001000010100000110111011010100112212122211112121211122221212111212221122211211221221111211121221222112121111111111111111", "positions_angstrom": [[4.548, 9.423, 6.289], [9.834, 3.451, 9.376], [1.286, 8.733, 8.898], [0.565, 2.463, 9.79], [3.704, 1.532, 13.629], [3.594, 1.414, 10.887], [8.358, 1.677, 8.46], [8.595, 7.397, 7.753], [8.01, 4.345, 7.565], [4.284, 6.414, 10.314], [7.079, 8.586, 5.8], [0.147, 1.355, 10.934], [4.397, 6.359, 8.676], [4.321, 5.8, 7.18], [5.442, 8.624, 12.088], [3.466, 0.656, 12.353], [8.888, 8.608, 10.007], [5.163, 7.748, 16.051], [9.033, 5.607, 11.32], [0.946, 1.65, 8.442], [9.381, 7.343, 9.111], [2.76, 8.645, 8.211], [5.907, 1.102, 9.671], [6.132, 4.246, 11.462], [8.089, 6.135, 5.574], [7.242, 4.876, 6.22], [7.047, 9.02, 11.848], [4.579, 2.057, 9.762], [4.559, 9.946, 12.369], [6.336, 0.711, 5.318], [4.585, 7.94, 10.848], [2.772, 5.874, 10.785], [6.229, 2.314, 7.357], [5.415, 7.734, 13.414], [5.787, 3.569, 12.843], [0.662, 1.818, 6.831], [0.393, 9.435, 6.224], [3.767, 2.085, 8.291], [6.037, 2.273, 5.759], [2.039, 2.406, 6.255], [8.977, 3.139, 8.028], [6.831, 1.205, 8.358], [0.619, 10.384, 11.464], [0.237, 0.528, 5.925], [6.647, 10.227, 7.737], [4.456, 2.57, 5.618], [3.451, 2.866, 6.874], [8.597, 8.579, 11.597], [1.895, 8.942, 5.782], [1.709, 4.723, 11.416], [9.952, 2.892, 6.746], [6.951, 3.549, 5.248], [3.434, 4.455, 7.156], [9.718, 8.455, 5.63], [8.378, 7.651, 6.166], [5.326, 3.441, 10.225], [1.694, 3.472, 10.36], [3.227, 8.516, 6.637], [9.799, 9.627, 12.168], [0.095, 5.172, 11.617], [1.887, 0.047, 12.471], [3.613, 6.975, 6.309], [6.902, 6.043, 14.858], [5.505, 5.706, 11.12], [6.135, 9.835, 6.239], [8.88, 5.98, 9.772], [0.512, 7.299, 9.075], [8.844, 7.046, 12.147], [0.296, 9.447, 7.837], [5.799, 5.492, 6.614], [5.434, 6.778, 14.775], [1.274, 9.48, 10.302], [1.47, 0.143, 23.222], [5.305, 8.897, 22.743], [9.272, 3.009, 19.729], [0.101, 0.146, 24.695], [3.093, 5.525, 17.703], [9.307, 1.892, 24.323], [1.469, 7.143, 23.221], [9.307, 8.891, 24.325], [3.095, 3.329, 16.081], [6.561, 1.714, 19.217], [3.828, 1.707, 18.732], [8.992, 8.667, 19.465], [5.35, 7.146, 24.701], [7.642, 7.188, 19.319], [8.162, 0.142, 24.751], [5.051, 5.513, 20.72], [2.582, 1.893, 22.939], [0.147, 5.193, 20.233], [4.121, 3.854, 20.05], [6.466, 8.959, 19.04], [0.102, 7.146, 24.696], [8.161, 3.643, 24.75], [4.054, 8.891, 24.326], [6.718, 7.143, 23.227], [8.792, 0.896, 17.816], [0.054, 5.398, 22.738], [2.592, 0.196, 19.334], [7.83, 1.893, 22.939], [3.967, 0.238, 20.877], [0.821, 7.039, 20.845], [8.437, 5.662, 16.066], [1.469, 3.643, 23.222], [5.075, 9.009, 20.583], [8.161, 7.142, 24.752], [5.35, 0.145, 24.7], [7.83, 5.394, 22.938], [3.892, 9.268, 18.756], [5.103, 1.974, 20.542], [7.832, 8.892, 22.939], [5.35, 3.645, 24.702], [4.054, 5.392, 24.328], [10.264, 6.014, 15.462], [1.118, 3.636, 21.119], [4.054, 1.892, 24.328], [7.818, 0.083, 19.427], [6.537, 7.21, 21.132], [0.055, 8.897, 22.739], [5.304, 5.398, 22.744], [4.045, 7.187, 20.378], [0.101, 3.644, 24.694], [2.909, 3.644, 24.75], [8.507, 3.938, 17.077], [1.001, 1.609, 18.859], [0.091, 1.878, 20.665], [6.41, 3.706, 21.094], [6.719, 0.142, 23.228], [6.507, 0.072, 21.12], [9.323, 0.28, 20.721], [8.148, 7.01, 17.384], [2.91, 0.142, 24.75], [9.998, 2.558, 17.705], [0.054, 1.898, 22.737], [2.583, 8.893, 22.935], [1.365, 0.155, 21.096], [9.306, 5.393, 24.324], [6.718, 3.643, 23.227], [5.303, 1.898, 22.744], [3.908, 3.616, 17.87], [1.204, 9.262, 18.906], [2.908, 7.142, 24.749], [0.15, 8.966, 20.516], [2.582, 5.393, 22.937], [0.518, 4.546, 18.363], [1.371, 4.754, 16.348], [7.828, 4.508, 11.554], [10.175, 9.09, 16.517], [4.2, 5.761, 14.61], [8.93, 2.436, 13.625], [4.32, 7.238, 17.957], [7.277, 3.83, 18.934], [5.71, 3.636, 17.368], [8.74, 5.636, 19.934], [2.06, 7.499, 13.437], [0.312, 2.874, 16.001], [2.222, 4.348, 12.869], [6.011, 5.861, 18.948], [5.376, 0.381, 16.285], [3.932, 3.659, 14.049]]}, "structure_after_r2SCAN": {"cell_angstrom": [10.5, 10.5, 30.0], "elements": "O O Si Si O O O O O Si O O O Si Si Si O O Si O Si O O Si O Si O Si O O O O O O O Si Si O Si O Si Si Si O O O Si Si O Si O O O O Si O O Si O O O O O O Si O O O O O Si O Hf O O O O Hf Hf Hf O O O O O Hf O Hf O Hf O O O O Hf Hf O O Hf O O O Hf Hf Hf O O O O Hf O O Hf O O Hf Hf O O O O O O O O Hf O Hf O O O O Hf O O O Hf Hf O Hf O O Hf O O Gd O Cs O Cs Gd Gd O O Cs O O O Cs Gd", "tags": "0101110001010011111010110011101101100000001000010100000110111011010100112212122211112121211122221212111212221122211211221221111211121221222112121111111111111111", "positions_angstrom": [[4.548, 9.423, 6.289], [9.826, 3.472, 9.366], [1.286, 8.733, 8.898], [0.576, 2.506, 9.775], [3.672, 1.608, 13.642], [3.558, 1.548, 10.889], [8.358, 1.677, 8.46], [8.595, 7.397, 7.753], [8.01, 4.345, 7.565], [4.264, 6.476, 10.308], [7.079, 8.586, 5.8], [0.164, 1.41, 10.922], [4.397, 6.359, 8.676], [4.321, 5.8, 7.18], [5.408, 8.736, 12.007], [3.454, 0.758, 12.341], [8.904, 8.646, 9.983], [4.949, 7.996, 15.952], [9.009, 5.667, 11.337], [0.946, 1.65, 8.442], [9.378, 7.357, 9.115], [2.76, 8.645, 8.211], [5.896, 1.131, 9.665], [6.108, 4.308, 11.482], [8.089, 6.135, 5.574], [7.242, 4.876, 6.22], [7.033, 9.08, 11.789], [4.585, 2.111, 9.767], [4.582, 10.097, 12.23], [6.336, 0.711, 5.318], [4.582, 8.016, 10.77], [2.747, 5.955, 10.775], [6.229, 2.314, 7.357], [5.303, 7.878, 13.337], [5.745, 3.645, 12.864], [0.662, 1.818, 6.831], [0.393, 9.435, 6.224], [3.767, 2.085, 8.291], [6.037, 2.273, 5.759], [2.039, 2.406, 6.255], [8.977, 3.139, 8.028], [6.831, 1.205, 8.358], [0.622, 10.437, 11.445], [0.237, 0.528, 5.925], [6.647, 10.227, 7.737], [4.456, 2.57, 5.618], [3.451, 2.866, 6.874], [8.584, 8.646, 11.57], [1.895, 8.942, 5.782], [1.691, 4.79, 11.387], [9.952, 2.892, 6.746], [6.951, 3.549, 5.248], [3.434, 4.455, 7.156], [9.718, 8.455, 5.63], [8.378, 7.651, 6.166], [5.361, 3.487, 10.212], [1.684, 3.557, 10.304], [3.227, 8.516, 6.637], [9.789, 9.692, 12.137], [0.078, 5.238, 11.594], [1.888, 0.114, 12.445], [3.613, 6.975, 6.309], [6.712, 6.243, 14.835], [5.462, 5.757, 11.132], [6.135, 9.835, 6.239], [8.843, 6.013, 9.782], [0.512, 7.299, 9.075], [8.834, 7.12, 12.136], [0.296, 9.447, 7.837], [5.799, 5.492, 6.614], [5.254, 6.982, 14.724], [1.266, 9.506, 10.29], [1.198, 0.445, 23.182], [5.033, 9.2, 22.703], [9.061, 3.296, 19.686], [-0.17, 0.449, 24.655], [2.903, 5.781, 17.62], [9.035, 2.195, 24.282], [1.197, 7.446, 23.181], [9.035, 9.194, 24.285], [2.865, 3.513, 16.086], [6.324, 1.993, 19.216], [3.597, 2.001, 18.735], [8.742, 8.96, 19.452], [5.078, 7.448, 24.661], [7.414, 7.475, 19.295], [7.89, 0.445, 24.71], [4.836, 5.815, 20.692], [2.31, 2.195, 22.898], [-0.104, 5.494, 20.229], [3.927, 4.166, 19.977], [6.224, 9.236, 19.013], [-0.17, 7.448, 24.655], [7.89, 3.946, 24.709], [3.782, 9.194, 24.286], [6.446, 7.446, 23.187], [8.534, 1.18, 17.8], [-0.217, 5.701, 22.698], [2.354, 0.49, 19.322], [7.558, 2.196, 22.898], [3.723, 0.524, 20.852], [0.548, 7.345, 20.812], [8.238, 5.93, 16.043], [1.198, 3.946, 23.181], [4.828, 9.306, 20.556], [7.889, 7.445, 24.712], [5.078, 0.447, 24.659], [7.559, 5.696, 22.898], [3.656, 9.58, 18.722], [4.862, 2.265, 20.52], [7.56, 9.195, 22.899], [5.078, 3.947, 24.661], [3.782, 5.695, 24.287], [10.036, 6.284, 15.392], [0.87, 3.933, 21.087], [3.783, 2.194, 24.288], [7.573, 0.354, 19.424], [6.299, 7.496, 21.093], [-0.217, 9.2, 22.698], [5.032, 5.7, 22.704], [3.825, 7.482, 20.35], [-0.17, 3.947, 24.653], [2.637, 3.946, 24.709], [8.326, 4.224, 17.035], [0.769, 1.902, 18.834], [-0.137, 2.176, 20.644], [6.151, 4.001, 21.074], [6.447, 0.444, 23.187], [6.261, 0.351, 21.086], [9.092, 0.584, 20.67], [7.931, 7.266, 17.367], [2.638, 0.445, 24.71], [9.76, 2.807, 17.701], [-0.217, 2.2, 22.696], [2.311, 9.196, 22.895], [1.119, 0.46, 21.065], [9.034, 5.695, 24.283], [6.446, 3.946, 23.187], [5.031, 2.201, 22.703], [3.699, 3.884, 17.841], [0.951, 9.571, 18.887], [2.637, 7.445, 24.708], [-0.103, 9.277, 20.492], [2.31, 5.696, 22.896], [0.288, 4.868, 18.356], [1.146, 5.006, 16.323], [7.801, 4.581, 11.583], [9.931, 9.361, 16.513], [4.027, 5.957, 14.547], [8.896, 2.601, 13.688], [4.128, 7.525, 17.915], [7.041, 4.12, 18.888], [5.481, 3.887, 17.269], [8.498, 5.933, 19.909], [1.879, 7.587, 13.436], [0.097, 3.079, 16.001], [2.183, 4.384, 12.835], [5.785, 6.16, 18.905], [5.198, 0.647, 16.356], [3.869, 3.783, 14.12]]}, "run_times": ["melt and quench of 2 cells with the learned potential PET-MAD, 64 runs (160 atoms): 2,176 to 5,678 s each on 4 vCPUs (AMD EPYC, Intel Xeon).", "r²SCAN relaxation in VASP, 126 runs (160 atoms): 1,190 to 7,216 s each on 16 vCPUs (AMD EPYC, Intel Xeon).", "HSE06 single point in VASP, 4 runs (160 atoms): 1,273 to 1,780 s each on 16 vCPUs (AMD EPYC, Intel Xeon)."]}